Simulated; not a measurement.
{"material": "Hf0.5Zr0.5O2 with C on 1.56% of the anion sites and compensating vacancies on 1.56% of the O sites, stress-free", "series": ["Fluorite oxides with 1 C on anion sites and 1 anion vacancy, in a cell of 32 formula units, stress-free: the host changes", "Hf0.5Zr0.5O2 with n C on anion sites and n anion vacancies, in a cell of 32 formula units, stress-free: the number n changes"], "method": "Plane-wave PAW DFT in our DFT code, with static nuclei, in a neutral periodic cell of 32 formula units, Hf16Zr16CO62. Structures were searched with the learned potential PET-MAD, which also proposed the steps, and relaxed on r²SCAN+rVV10's forces at the k-point (¼, ¼, ¼). Values in r²SCAN, PBEsol and LDA are each relaxed again in that functional, on its own lattice, and HSE06's are single points on the r²SCAN+rVV10 structures. Energies, gaps and charges are taken on four k-points that include Γ, after a search for lower electronic states, which also tries spin in the main method, and in the others if the gap is narrow. A gap is between the last filled and the first empty level there, a defect's included. The smooth cutoff is centred at 570 eV, or 510 eV in HSE06. The cell's edges are free and its angles held. The polar phase's long axis is a, its polar and spacer layers alternate along b, and its polar axis is c. Space groups are those of the pure oxides. The starting state was tested for a plateau by relaxing its atoms further, towards 0.001 eV/Å, and then its cell if they moved, and any fall of over 0.5 meV per formula unit was kept. The reversed states and any minimum on a route weren't tested so. The cations are in one fixed quasi-random arrangement. Coordinations are Hoppe's effective ones, with their weighted bond lengths. The dopants' and vacancies' sites aren't searched again in the reversed state, so it can differ in energy. Uniform reversal is a climbing elastic band on which the rows of anions along c are held in step, as is the ions' net shift along a and b. The atoms are otherwise free. A barrier is its top over the starting state. That top wasn't tested for a second unstable direction, so a lower way may lie beside it. The polarisation is half the charge that a reversal moves along c, by Berry phases. Those phases, and the images' and the reversed state's energies, are at (¼, ¼, ¼). The steepest slope is the field along c at which the band's own path would run downhill throughout. Nothing is relaxed in a field, so it only estimates the intrinsic coercive field. Real films switch by nuclei and moving walls, at lower fields. The free path holds no atoms, and its barrier depends on the cell's size. It was searched with PET-MAD, on which its way between the saddles rests. The other methods have only the saddle that is highest in the main one.", "known_errors": ["The checks against measurements give mean differences, for r²SCAN+rVV10 unless another method is named. Our marks were set beforehand. A value's is in brackets, and changes between compositions or stresses have to be within 50% of their size, with 80% going the right way.", "The polarisation by the tetragonal route, against spontaneous ones inferred from Y-doped HfO2 films: 12% off on 3 values (mark 20%). This met our marks.", "That polarisation, against √3 times the remanent one of (111) HfO2 films with Ce, Y or Zr: 2.1 times as large on 5 values (mark 20%); the changes are 46% off; 2 of 2 go the right way. This missed our marks. A remanent value counts only the part of a film that is polar and switches.", "The steepest slope of a uniform reversal's energy against its polarisation, on the route where it's least, against the coercive fields along c of (111) HfO2 films with Ce, Y or Zr: 7.7 times as large on 5 values (mark 50%). This missed our marks. Films switch by nuclei and moving walls.", "Barriers have no measured values. Other dopants weren't checked, nor the effects of vacancies or strain.", "VASP's r²SCAN+rVV10 differs by 4% on 22 barriers (of 74 meV per formula unit on average).", "In undoped crystals, on 24 barriers (of 106 meV per formula unit on average), the differences from the RPA are 5% for r²SCAN+rVV10, 7% for r²SCAN, 5% for PBEsol, 9% for LDA and 12% for HSE06.", "The free path is searched twice, the second time harder, and the lower sound one is kept. ", "Our DFT code warns that the Berry phases' mesh is coarse, but 2×2×4 k-points changed 15 polarisations by 0.3% at most.", "Another quasi-random arrangement of the dopants changed 48 uniform barriers by 11% on average, and 37 meV per formula unit at most."], "doubts": ["Some of these results are doubtful; see the notes after them."], "starting_state": {"r²SCAN+rVV10": {"a_b_c_A": [5.229, 5.059, 5.085], "volume_per_cation_site_A3": 33.63, "by_element": {"Hf": {"coordination": 6.6, "bond_A": 2.13, "bader_charge_e": 2.72}, "Zr": {"coordination": 6.7, "bond_A": 2.15, "bader_charge_e": 2.66}, "O": {"coordination": 3.4, "bond_A": 2.138, "bader_charge_e": -1.36}, "C": {"coordination": 3.9, "bond_A": 2.192, "bader_charge_e": -1.98}}, "mean_anion_shifts_from_fluorite_A": {"tetragonal_along_a": 0.329, "polar_along_c": 0.252, "antipolar_along_c": 0.245}}, "gap_eV": {"r²SCAN+rVV10": 2.89, "HSE06": 3.7}}, "uniform_reversal": {"by the tetragonal structure": {"motion": "The threefold oxygens go back through their fluorite sites, and the same layers end polar.", "barrier_meV_per_formula_unit": {"r²SCAN+rVV10": 34.8, "r²SCAN": 34.9, "PBEsol": 32.9, "LDA": 28.7, "HSE06": 33.6}, "polarisation_uC_per_cm2": {"r²SCAN+rVV10": 47.0, "r²SCAN": 45.3, "PBEsol": 47.6, "LDA": 49.4}, "steepest_slope_as_a_field_there_and_back_MV_per_cm": {"r²SCAN+rVV10": [10.5, 8.9], "r²SCAN": [10.3, 8.6], "PBEsol": [10.0, 8.6], "LDA": [9.3, 8.1]}, "reversed_state's_energy_meV_per_formula_unit": {"r²SCAN+rVV10": -0.4, "r²SCAN": -0.5, "PBEsol": -0.8, "LDA": -0.5}, "r²SCAN+rVV10": {"tetragonal_minimum": "yes", "anions'_mean_travel_against_the_cations_A": 0.5, "effective_charge_of_an_anion_over_that_travel_e": -2.0, "images": {"charge_switched_uC_per_cm2": [0.0, 6.4, 12.8, 19.6, 26.3, 37.6, 47.7, 57.7, 66.0, 74.5, 81.5, 87.8, 94.0], "energy_meV_per_formula_unit": [0.0, 6.3, 19.9, 31.6, 34.8, 29.5, 29.2, 31.9, 27.2, 16.1, 4.8, -0.4], "largest_force_left_eV_per_A": 0.03}}, "top": {"r²SCAN+rVV10": {"a_b_c_A": [5.199, 5.081, 5.087], "volume_per_cation_site_A3": 33.59, "by_element": {"Hf": {"coordination": 6.3, "bond_A": 2.123, "bader_charge_e": 2.72}, "Zr": {"coordination": 6.5, "bond_A": 2.149, "bader_charge_e": 2.67}, "O": {"coordination": 3.3, "bond_A": 2.135, "bader_charge_e": -1.36}, "C": {"coordination": 4.0, "bond_A": 2.171, "bader_charge_e": -1.97}}, "mean_anion_shifts_from_fluorite_A": {"tetragonal_along_a": 0.282, "polar_along_c": 0.106, "antipolar_along_c": 0.082}}, "gap_eV": {"r²SCAN+rVV10": 3.17, "HSE06": 3.98}}}, "with the layers changing roles": {"motion": "The spacer layers turn polar as the polar ones turn into spacers. Halfway is the Pbcn structure, or the tetragonal one where the antipolar shift vanishes.", "barrier_meV_per_formula_unit": {"r²SCAN+rVV10": 47.5, "r²SCAN": 46.6, "PBEsol": 44.7, "LDA": 43.1, "HSE06": 45.0}, "polarisation_uC_per_cm2": {"r²SCAN+rVV10": 48.9, "r²SCAN": 47.1, "PBEsol": 49.6, "LDA": 51.4}, "steepest_slope_as_a_field_there_and_back_MV_per_cm": {"r²SCAN+rVV10": [9.7, 8.5], "r²SCAN": [9.4, 8.2]}, "reversed_state's_energy_meV_per_formula_unit": {"r²SCAN+rVV10": 17.9, "r²SCAN": 16.8, "PBEsol": 16.4, "LDA": 19.1}, "no_field": "In PBEsol and LDA the band takes another way, or is too irregular for one.", "antipolar_shift_near_halfway_A": {"r²SCAN+rVV10": 0.03, "r²SCAN": 0.0, "PBEsol": 0.01, "LDA": 0.01}, "r²SCAN+rVV10": {"anions'_mean_travel_against_the_cations_A": 0.524, "effective_charge_of_an_anion_over_that_travel_e": -1.99, "images": {"charge_switched_uC_per_cm2": [0.0, 4.9, 9.9, 15.1, 21.6, 32.2, 52.4, 70.4, 68.7, 71.5, 77.0, 82.7, 87.8, 92.9, 97.7], "energy_meV_per_formula_unit": [0.0, 3.3, 11.8, 22.2, 31.5, 33.8, 32.3, 47.3, 46.8, 47.5, 45.3, 38.5, 29.5, 21.4, 17.9], "largest_force_left_eV_per_A": 0.08}}, "top": {"r²SCAN+rVV10": {"a_b_c_A": [5.208, 5.083, 5.086], "volume_per_cation_site_A3": 33.66, "by_element": {"Hf": {"coordination": 6.3, "bond_A": 2.124, "bader_charge_e": 2.72}, "Zr": {"coordination": 6.4, "bond_A": 2.145, "bader_charge_e": 2.67}, "O": {"coordination": 3.2, "bond_A": 2.134, "bader_charge_e": -1.36}, "C": {"coordination": 4.0, "bond_A": 2.158, "bader_charge_e": -1.96}}, "mean_anion_shifts_from_fluorite_A": {"tetragonal_along_a": 0.288, "polar_along_c": -0.122, "antipolar_along_c": 0.103}}, "gap_eV": {"r²SCAN+rVV10": 2.99, "HSE06": 3.78}}}, "across the cation planes": {"motion": "The threefold oxygens go on through a plane of cations, by the Pbcm structure. That moves charge the opposite way to the other two routes.", "barrier_meV_per_formula_unit": {"r²SCAN+rVV10": 173.5, "r²SCAN": 184.8, "PBEsol": 172.9, "LDA": 171.7, "HSE06": 202.4}, "polarisation_uC_per_cm2": {"r²SCAN+rVV10": 74.0, "r²SCAN": 75.0, "PBEsol": 73.7, "LDA": 74.0}, "steepest_slope_as_a_field_there_and_back_MV_per_cm": {"r²SCAN+rVV10": [17.2, 17.8], "r²SCAN": [17.8, 18.5], "PBEsol": [17.3, 18.0], "LDA": [17.8, 18.5]}, "reversed_state's_energy_meV_per_formula_unit": {"r²SCAN+rVV10": -3.8, "r²SCAN": -3.9, "PBEsol": -3.1, "LDA": -3.3}, "r²SCAN+rVV10": {"anions'_mean_travel_against_the_cations_A": 0.75, "effective_charge_of_an_anion_over_that_travel_e": -2.1, "images": {"charge_switched_uC_per_cm2": [0.0, 9.2, 20.7, 35.4, 53.4, 73.8, 94.6, 112.6, 127.3, 138.9, 148.0], "energy_meV_per_formula_unit": [0.0, 11.8, 47.9, 100.3, 151.3, 173.2, 150.4, 98.6, 44.5, 7.4, -3.8], "largest_force_left_eV_per_A": 0.07}}, "top": {"r²SCAN+rVV10": {"a_b_c_A": [5.279, 5.016, 4.977], "volume_per_cation_site_A3": 32.94, "by_element": {"Hf": {"coordination": 6.2, "bond_A": 2.119, "bader_charge_e": 2.71}, "Zr": {"coordination": 6.0, "bond_A": 2.126, "bader_charge_e": 2.64}, "O": {"coordination": 3.1, "bond_A": 2.11, "bader_charge_e": -1.35}, "C": {"coordination": 2.3, "bond_A": 2.084, "bader_charge_e": -1.86}}, "mean_anion_shifts_from_fluorite_A": {"tetragonal_along_a": 0.356, "polar_along_c": 0.613, "antipolar_along_c": 0.613}}, "gap_eV": {"r²SCAN+rVV10": 2.06, "HSE06": 2.68}}}}, "easiest_uniform_route": {"r²SCAN+rVV10": "by the tetragonal structure", "r²SCAN": "by the tetragonal structure", "PBEsol": "by the tetragonal structure", "LDA": "by the tetragonal structure", "HSE06": "by the tetragonal structure"}, "lowest_free_path_found": {"search": "PET-MAD relaxed 14 paths, towards 3 reversed states. The one that was kept, by its r²SCAN+rVV10 top, began as the route by the tetragonal structure, taken as a moving front. It has 3 high summits in PET-MAD, of which r²SCAN+rVV10 refined 1.", "barrier_meV_per_formula_unit": {"r²SCAN+rVV10": 30.7, "r²SCAN": 30.9, "PBEsol": 28.4, "LDA": 26.6, "HSE06": 29.1}, "r²SCAN+rVV10": {"barrier_eV_per_cell": 0.98, "barrier_over_the_lowest_uniform_one": 0.88, "rows_of_oxygen_at_the_top": {"under a fifth of the way": 2, "on their way": 6, "over four fifths of the way": 0}}, "top": {"r²SCAN+rVV10": {"a_b_c_A": [5.199, 5.082, 5.09], "volume_per_cation_site_A3": 33.62, "by_element": {"Hf": {"coordination": 6.4, "bond_A": 2.125, "bader_charge_e": 2.72}, "Zr": {"coordination": 6.5, "bond_A": 2.149, "bader_charge_e": 2.67}, "O": {"coordination": 3.3, "bond_A": 2.136, "bader_charge_e": -1.36}, "C": {"coordination": 4.0, "bond_A": 2.182, "bader_charge_e": -1.99}}, "mean_anion_shifts_from_fluorite_A": {"tetragonal_along_a": 0.287, "polar_along_c": 0.109, "antipolar_along_c": 0.086}}, "gap_eV": {"r²SCAN+rVV10": 3.23, "HSE06": 4.04}}}, "changes": {"from": "Hf0.5Zr0.5O2, stress-free", "the barrier to uniform reversal by the tetragonal structure, in meV per formula unit": {"r²SCAN+rVV10": -27.4, "r²SCAN": -26.2, "PBEsol": -26.3, "LDA": -28.2, "HSE06": -25.8, "methods_agree_on_the_sign": "yes"}, "the barrier to uniform reversal with the layers changing roles, in meV per formula unit": "Not compared, as the two cases' bands pass by different structures halfway.", "the barrier to uniform reversal across the cation planes, in meV per formula unit": {"r²SCAN+rVV10": 25.3, "r²SCAN": 23.0, "PBEsol": 20.5, "LDA": 23.4, "HSE06": 20.9, "methods_agree_on_the_sign": "yes"}, "the barrier on the lowest free path found, in meV per formula unit": {"methods_agree_on_the_sign": "yes", "note": "The two paths lead to different reversed states, by different routes, which the methods can rank differently."}, "the polarisation that reverses by the tetragonal structure, in μC/cm²": {"r²SCAN+rVV10": -6.8, "r²SCAN": -6.7, "PBEsol": -6.9, "LDA": -7.3, "methods_agree_on_the_sign": "yes"}, "the polarisation that reverses across the cation planes, in μC/cm²": {"r²SCAN+rVV10": 6.7, "r²SCAN": 6.5, "PBEsol": 6.7, "LDA": 7.3, "methods_agree_on_the_sign": "yes"}}, "r²SCAN+rVV10_structure_at_the_top_by_the_tetragonal_structure": {"cell_A": [[10.398, 0.0, 0.0], [0.0, 10.162, 0.0], [0.0, 0.0, 10.174]], "fractional_positions": {"Hf": "0.0128 0.0095 0.0083; 0.0074 0.0018 0.5062; 0.9933 0.2510 0.7586; 0.0087 0.5068 0.5009; 0.9913 0.7466 0.2556; 0.2565 0.2494 0.5086; 0.2732 0.7619 0.5173; 0.4907 0.2432 0.2551; 0.5032 0.2451 0.7679; 0.5014 0.4932 0.0127; 0.4975 0.4987 0.5105; 0.4867 0.7405 0.2548; 0.7592 0.0072 0.7733; 0.7590 0.2485 0.0172; 0.7531 0.2425 0.5106; 0.7529 0.7435 0.0090", "Zr": "0.9971 0.2478 0.2633; 0.0095 0.5059 0.0061; 0.9875 0.7497 0.7527; 0.2459 0.9934 0.2613; 0.2545 0.0047 0.7516; 0.2535 0.2477 0.0052; 0.2434 0.5033 0.2579; 0.2383 0.5090 0.7483; 0.2492 0.7508 0.0038; 0.5072 0.9996 0.0111; 0.4917 0.0092 0.5071; 0.4863 0.7381 0.7710; 0.7429 0.9995 0.2672; 0.7402 0.5015 0.2622; 0.7409 0.5013 0.7625; 0.7546 0.7403 0.5062", "O": "0.1499 0.1281 0.1380; 0.1060 0.1288 0.3891; 0.1487 0.1398 0.6383; 0.1049 0.1444 0.8915; 0.0916 0.3834 0.1503; 0.1565 0.3841 0.4007; 0.0817 0.3948 0.6550; 0.1631 0.3954 0.9025; 0.1456 0.6280 0.1285; 0.0994 0.6224 0.3692; 0.1426 0.6390 0.6230; 0.1008 0.6393 0.8787; 0.0881 0.8822 0.1470; 0.1551 0.8809 0.4015; 0.0951 0.8886 0.6504; 0.1615 0.8975 0.9004; 0.3976 0.1123 0.1368; 0.3548 0.1220 0.3853; 0.3998 0.1485 0.6301; 0.3625 0.1169 0.8854; 0.3435 0.3621 0.1456; 0.4089 0.3690 0.3908; 0.3361 0.3831 0.6337; 0.4088 0.3617 0.8966; 0.3943 0.6112 0.1345; 0.3528 0.6247 0.3854; 0.3918 0.6194 0.6357; 0.3529 0.6177 0.8823; 0.3353 0.8544 0.1521; 0.4041 0.8754 0.3813; 0.4107 0.8548 0.9190; 0.6488 0.1296 0.1383; 0.6071 0.1466 0.3862; 0.6479 0.1080 0.6382; 0.6139 0.1257 0.8885; 0.5928 0.3835 0.1552; 0.6631 0.3977 0.4177; 0.5850 0.3895 0.6576; 0.6574 0.3770 0.9048; 0.6436 0.6342 0.1437; 0.6000 0.6382 0.3931; 0.6418 0.6468 0.6491; 0.6057 0.6200 0.8994; 0.5882 0.8868 0.1600; 0.6566 0.8985 0.4315; 0.6533 0.8737 0.8842; 0.8992 0.1138 0.1434; 0.8554 0.1130 0.3949; 0.9024 0.1092 0.6451; 0.8612 0.1234 0.8951; 0.8407 0.3605 0.1609; 0.9089 0.3559 0.4134; 0.8284 0.3475 0.6661; 0.9091 0.3666 0.9058; 0.8936 0.6180 0.1321; 0.8555 0.6150 0.3839; 0.8920 0.6110 0.6333; 0.8529 0.6237 0.8833; 0.8323 0.8573 0.1580; 0.9075 0.8602 0.4039; 0.8264 0.8577 0.6577; 0.9065 0.8724 0.9021", "C": "0.3873 0.8830 0.6462"}}, "notes_on_the_results": {"doubts": ["In LDA the band with the layers changing roles turns sharply at its highest image, which thus wasn't climbing when the band ended. So that barrier is only that image's height, and may be no saddle's."]}, "run_times": ["tighter r²SCAN+rVV10 relaxations of the phases in our DFT code, 4 runs (95 atoms): 57 to 108 s each on 8 vCPUs (AMD EPYC 9755).", "one route's r²SCAN+rVV10 relaxations and elastic bands in our DFT code, with starts and steps from PET-MAD, 3 runs (95 atoms): 888 to 2,284 s each on 8 vCPUs (AMD EPYC 9755).", "a search for paths with PET-MAD, and its r²SCAN+rVV10 saddles in our DFT code, 2 runs (95 atoms): 1,066 to 1,805 s each on 16 vCPUs (AMD EPYC 9755).", "r²SCAN+rVV10 single points in our DFT code, with a search for lower electronic states and Bader charges (95 atoms): 1,999 s on 8 vCPUs (AMD EPYC 9755).", "the phases, bands and saddle relaxed again in r²SCAN, in our DFT code, with steps from PET-MAD (95 atoms): 2,940 s on 8 vCPUs (AMD EPYC 9755).", "tighter r²SCAN relaxations of the phases in our DFT code (95 atoms): 271 s on 8 vCPUs (AMD EPYC 9755).", "r²SCAN single points in our DFT code, with a search for lower electronic states (95 atoms): 932 s on 8 vCPUs (AMD EPYC 9755).", "the phases, bands and saddle relaxed again in PBEsol, in our DFT code, with steps from PET-MAD (95 atoms): 2,170 s on 8 vCPUs (AMD EPYC 9755).", "tighter PBEsol relaxations of the phases in our DFT code (95 atoms): 186 s on 8 vCPUs (AMD EPYC 9755).", "PBEsol single points in our DFT code, with a search for lower electronic states (95 atoms): 236 s on 8 vCPUs (AMD EPYC 9755).", "the phases, bands and saddle relaxed again in LDA, in our DFT code, with steps from PET-MAD (95 atoms): 2,241 s on 8 vCPUs (AMD EPYC 9755).", "tighter LDA relaxations of the phases in our DFT code (95 atoms): 208 s on 8 vCPUs (AMD EPYC 9755).", "LDA single points in our DFT code, with a search for lower electronic states (95 atoms): 170 s on 8 vCPUs (AMD EPYC 9755).", "HSE06 single points in our DFT code, with a search for lower electronic states (95 atoms): 66 s on one H100.", "r²SCAN+rVV10 single points in our DFT code, with a search for lower electronic states and Berry phases (95 atoms): 2,445 s on 8 vCPUs (AMD EPYC 9755).", "r²SCAN single points in our DFT code, with a search for lower electronic states and Berry phases (95 atoms): 3,103 s on 8 vCPUs (AMD EPYC 9755).", "PBEsol single points in our DFT code, with a search for lower electronic states and Berry phases (95 atoms): 663 s on 8 vCPUs (AMD EPYC 9755).", "LDA single points in our DFT code, with a search for lower electronic states and Berry phases (95 atoms): 780 s on 8 vCPUs (AMD EPYC 9755)."]}